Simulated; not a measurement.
{"material": "amorphous SiO₂/largely crystalline HfO₂ with an oxide layer of 75% Sc and 25% Bi", "family": "dipole layers between amorphous silica and largely crystalline hafnia", "design": {"dopant": "Bi", "codopant": "Sc", "share": 75}, "added_cations_1e14_per_cm2": {"Bi": 1.81, "Sc": 5.44}, "method": "Learned potentials made this structure. NEP89 quenched the two films, and PET-MAD relaxed them, and then, with every mass set to 25 u, melted the middle of the stack at 5000 K, held it at 3200 K for 4.5 ps, cooled it to 1400 K in 9 ps and then to 100 K, and relaxed it. r²SCAN at 500 eV (PAW, Γ point, dipole correction) then relaxed it for up to 12 steps, towards 0.12 eV/Å. Atoms tagged 0 stayed where the potentials put them, and those tagged 2 moved as one body. The undoped stacks' and crystalline oxides' values were calculated beforehand in the DFT code, with the same PAW files. A threshold shift is the vacuum step of a blank, which is the same stack with a layer of HfO₂, less this stack's.", "check_against_measurements": "This method missed its check: for six elements, differences between mean shifts were 0.32 V off, where 0.25 was allowed and predicting no change gives 0.44. That supports a large change's direction, and not its size. The other quantities are unchecked. No measured shift was compared for Bi. Measured with Sc alone, in other stacks: −0.05 V for a whole film of its oxide, with fixed charge taken out (Adachi et al., ECS Transactions 11(4), 157, 2007).", "limits": "There is no silicon channel, gate metal or fixed charge, and the layer was put at the interface by hand. The potentials have no explicit long-range electrostatics. PET-MAD's energies favour large dipoles more than r²SCAN's do, so it probably exaggerates differences between layers. The slab's free faces can set its gap. The melt's height is fixed by an assumed volume for each oxide, which the added thickness mostly repeats.", "note": "This is one small glass. Its step scatters from glass to glass by 0.6 to 1.2 V, depending on the layer, so only the mean of many is a prediction. A state's shares are as the DFT code divides it among the atoms, and another division would give other shares.", "zero_of_the_shifts": "The blank only adds HfO₂ to HfO₂, which should shift nothing, yet its vacuum step lies 0.26 ± 0.05 V from that of the stack with no layer, for an unknown cause. So the zero of these shifts is unsure by about that much, and those from the blank were mostly more negative than the measured ones.", "threshold_shift_of_all_cells_V": {"mean": -0.292, "standard_error": 0.066, "cells": 126, "mean_from_the_stack_with_no_layer": -0.022}, "r2SCAN": {"vacuum_step_hafnia_less_silica_eV": 0.015, "slab_gap_eV": 3.678, "highest_filled_state_shares": {"O": 0.95, "Si": 0.0, "Hf": 0.05, "Sc": 0.0, "Bi": 0.0}, "lowest_empty_state_shares": {"O": 0.2, "Si": 0.01, "Hf": 0.02, "Sc": 0.77, "Bi": 0.0}, "threshold_shift_V": -0.966, "largest_force_left_eV_per_angstrom": 0.08, "dopants": {"Bi": {"effective_coordination_number": 3.75, "oxygen_bond_angstrom": 2.186, "share_of_its_oxygens_on_Si": 0.0, "share_of_its_oxygens_on_Hf": 1.0}, "Sc": {"effective_coordination_number": 4.59, "oxygen_bond_angstrom": 2.067, "share_of_its_oxygens_on_Si": 0.19, "share_of_its_oxygens_on_Hf": 0.76}}, "Si_O_Si_bridges": 47, "oxygens_on_one_Si": 3, "O_O_bonds": 0}, "structure_from_the_learned_potentials": {"cell_angstrom": [10.5, 10.5, 29.0], "elements": "O O O O Si O O Si O O O Si O O Si O O Si O O O O O O O O O O Si O Si O Si O O Si O Si O O O O Si O Si O O Si O O Si Si Si O O Si O O O O O Si Si O Si Si O Si Si Si O O O O O O O O O O Hf Hf Hf Hf Hf O Hf O O Hf Hf O O O O O O O O Hf O O O Hf Hf O Hf O O Hf Hf O Hf O O Hf O O O O O O Hf O O Hf Hf Hf O O Hf Hf Hf O Hf O O O O O O O O O O O O O O O O Sc O Sc Bi O Bi O O Sc Sc Sc Sc O", "tags": "01000010101100001000110010110110011101110110101010101000111111100011011021212121222121112212122222112212122111122221211112211211211122221111122111111111111111111111", "positions_angstrom": [[1.927, 1.31, 7.665], [8.455, 8.219, 12.114], [3.949, 4.829, 5.894], [0.362, 1.265, 5.544], [1.901, 1.433, 6.032], [4.692, 8.739, 5.41], [6.412, 6.639, 12.122], [2.369, 4.428, 6.024], [1.344, 1.201, 12.077], [0.579, 6.617, 7.468], [0.924, 6.396, 11.625], [5.324, 5.482, 11.745], [9.398, 4.539, 7.245], [5.057, 4.369, 8.095], [8.849, 8.543, 6.09], [2.846, 0.21, 5.518], [0.861, 9.061, 11.995], [0.757, 1.27, 8.782], [10.086, 7.746, 5.369], [2.122, 8.178, 5.889], [9.333, 0.228, 11.914], [8.198, 6.696, 15.202], [7.41, 8.107, 5.457], [7.438, 3.297, 8.47], [5.506, 2.416, 9.915], [5.612, 6.641, 6.704], [4.898, 7.87, 9.463], [2.401, 8.007, 10.187], [5.364, 5.053, 6.664], [0.258, 4.018, 12.17], [4.538, 1.251, 10.343], [6.166, 9.104, 7.528], [8.04, 3.655, 6.993], [3.014, 1.588, 10.016], [10.491, 5.08, 9.583], [8.769, 8.232, 9.242], [9.86, 1.13, 7.977], [0.384, 0.018, 11.471], [4.493, 0.927, 11.944], [0.79, 2.56, 9.818], [2.357, 2.89, 5.471], [8.148, 9.596, 9.911], [7.849, 6.853, 11.449], [6.804, 4.389, 6.183], [1.926, 2.346, 10.975], [1.598, 4.3, 7.48], [4.35, 8.772, 11.844], [5.981, 8.136, 6.22], [6.692, 10.11, 12.193], [1.528, 5.65, 5.269], [5.101, 10.014, 12.559], [9.491, 1.085, 6.39], [6.053, 3.746, 9.226], [8.904, 10.156, 5.938], [3.611, 9.394, 7.716], [0.962, 7.053, 5.951], [2.74, 3.32, 11.94], [10.25, 7.948, 9.862], [7.806, 7.058, 9.827], [0.676, 0.035, 9.863], [6.093, 4.746, 10.505], [8.11, 9.714, 11.546], [3.898, 7.727, 10.713], [8.875, 8.168, 7.664], [4.966, 9.235, 8.607], [0.256, 5.11, 7.983], [3.936, 6.21, 11.259], [10.328, 5.218, 11.186], [3.306, 9.262, 6.116], [0.97, 7.866, 10.899], [5.117, 10.457, 9.606], [8.444, 2.309, 6.17], [2.625, 6.606, 23.669], [2.694, 2.739, 19.678], [2.621, 1.357, 23.672], [7.872, 0.176, 18.123], [6.122, 9.047, 23.727], [9.66, 5.428, 20.072], [4.37, 1.397, 21.717], [1.139, 8.51, 18.755], [9.623, 5.235, 22.197], [4.373, 2.65, 23.301], [0.874, 7.899, 23.299], [10.005, 6.382, 15.927], [7.872, 7.9, 23.299], [0.849, 3.117, 17.838], [9.662, 4.222, 18.331], [9.879, 1.846, 15.235], [7.872, 1.399, 21.716], [0.873, 2.649, 23.3], [1.032, 1.923, 16.259], [2.623, 9.047, 23.731], [4.158, 8.455, 18.718], [0.874, 4.121, 21.911], [0.869, 1.398, 21.715], [2.623, 3.798, 23.729], [9.622, 6.604, 23.669], [7.87, 6.649, 21.714], [5.667, 9.271, 16.482], [4.994, 0.564, 15.783], [6.121, 6.606, 23.669], [9.623, 3.795, 23.722], [9.502, 7.977, 19.811], [2.625, 10.485, 22.202], [0.936, 1.727, 19.563], [6.122, 1.357, 23.672], [6.123, 5.236, 22.198], [8.101, 2.883, 17.974], [7.714, 8.205, 17.866], [7.862, 6.866, 19.589], [4.311, 1.664, 19.65], [7.872, 9.372, 21.911], [6.123, 10.486, 22.201], [9.623, 9.044, 23.722], [6.123, 3.797, 23.726], [7.948, 1.545, 19.569], [4.371, 6.647, 21.712], [2.623, 0.191, 19.868], [6.109, 0.28, 20.09], [5.985, 2.78, 19.407], [6.211, 7.964, 19.88], [4.372, 4.12, 21.912], [4.372, 7.898, 23.299], [0.656, 0.58, 17.791], [9.957, 8.409, 16.438], [7.873, 2.65, 23.3], [6.098, 9.439, 18.48], [6.267, 4.353, 18.158], [4.373, 9.37, 21.912], [2.59, 5.967, 20.002], [4.479, 6.659, 19.563], [0.75, 6.782, 19.599], [9.624, 10.485, 22.199], [0.877, 9.372, 21.913], [2.623, 5.235, 22.199], [7.872, 4.122, 21.91], [6.292, 3.748, 16.251], [6.82, 1.054, 15.465], [6.182, 5.441, 20.093], [9.653, 0.264, 20.05], [7.945, 5.48, 18.11], [9.623, 1.353, 23.672], [0.872, 6.646, 21.715], [9.518, 4.327, 16.127], [4.874, 4.724, 13.064], [4.603, 2.276, 14.504], [1.651, 3.202, 14.474], [2.608, 0.901, 15.519], [4.621, 0.74, 17.845], [7.937, 3.368, 14.041], [4.72, 5.542, 17.964], [2.958, 1.761, 13.723], [4.617, 10.039, 14.055], [1.949, 4.772, 13.232], [2.619, 9.616, 17.869], [9.707, 2.782, 19.833], [7.852, 8.695, 15.714], [0.58, 5.683, 14.371], [8.85, 5.617, 11.689], [8.018, 2.458, 16.0], [9.663, 9.41, 18.403], [9.861, 3.709, 14.202], [5.997, 3.662, 14.34], [0.28, 5.951, 17.793]]}, "structure_after_r2SCAN": {"cell_angstrom": [10.5, 10.5, 29.0], "elements": "O O O O Si O O Si O O O Si O O Si O O Si O O O O O O O O O O Si O Si O Si O O Si O Si O O O O Si O Si O O Si O O Si Si Si O O Si O O O O O Si Si O Si Si O Si Si Si O O O O O O O O O O Hf Hf Hf Hf Hf O Hf O O Hf Hf O O O O O O O O Hf O O O Hf Hf O Hf O O Hf Hf O Hf O O Hf O O O O O O Hf O O Hf Hf Hf O O Hf Hf Hf O Hf O O O O O O O O O O O O O O O O Sc O Sc Bi O Bi O O Sc Sc Sc Sc O", "tags": "01000010101100001000110010110110011101110110101010101000111111100011011021212121222121112212122222112212122111122221211112211211211122221111122111111111111111111111", "positions_angstrom": [[1.927, 1.31, 7.665], [8.664, 8.143, 12.13], [3.949, 4.829, 5.894], [0.362, 1.265, 5.544], [1.901, 1.433, 6.032], [4.692, 8.739, 5.41], [6.714, 6.453, 12.187], [2.369, 4.428, 6.024], [1.332, 1.31, 12.122], [0.579, 6.617, 7.468], [1.119, 6.444, 11.543], [5.529, 5.41, 11.797], [9.398, 4.539, 7.245], [5.057, 4.369, 8.095], [8.849, 8.543, 6.09], [2.846, 0.21, 5.518], [1.024, 9.106, 11.963], [0.757, 1.27, 8.782], [10.086, 7.746, 5.369], [2.122, 8.178, 5.889], [9.438, 0.183, 11.934], [8.993, 6.587, 15.102], [7.41, 8.107, 5.457], [7.438, 3.297, 8.47], [5.437, 2.383, 9.856], [5.612, 6.641, 6.704], [5.019, 7.852, 9.457], [2.593, 8.019, 10.197], [5.364, 5.053, 6.664], [0.8, 3.915, 11.937], [4.46, 1.236, 10.339], [6.166, 9.104, 7.528], [8.04, 3.655, 6.993], [2.932, 1.541, 10.096], [10.564, 5.096, 9.57], [8.923, 8.162, 9.25], [9.86, 1.13, 7.977], [0.498, 0.07, 11.486], [4.603, 0.811, 11.921], [0.809, 2.577, 9.781], [2.357, 2.89, 5.471], [8.261, 9.492, 9.916], [8.152, 6.72, 11.513], [6.804, 4.389, 6.183], [1.886, 2.502, 11.068], [1.598, 4.3, 7.48], [4.542, 8.658, 11.911], [5.981, 8.136, 6.22], [6.853, 10.036, 12.12], [1.528, 5.65, 5.269], [5.302, 9.932, 12.535], [9.491, 1.085, 6.39], [6.043, 3.702, 9.217], [8.904, 10.156, 5.938], [3.611, 9.394, 7.716], [0.962, 7.053, 5.951], [3.134, 3.233, 11.853], [10.447, 7.987, 9.78], [8.083, 6.912, 9.888], [0.696, 0.048, 9.865], [6.184, 4.657, 10.521], [8.28, 9.628, 11.542], [4.063, 7.678, 10.738], [8.875, 8.168, 7.664], [4.966, 9.235, 8.607], [0.256, 5.11, 7.983], [4.14, 6.165, 11.337], [10.641, 5.191, 11.174], [3.306, 9.262, 6.116], [1.131, 7.918, 10.862], [5.072, 10.446, 9.604], [8.444, 2.309, 6.17], [3.526, 6.504, 23.545], [3.59, 2.654, 19.591], [3.521, 1.255, 23.548], [8.748, 0.114, 17.96], [7.023, 8.945, 23.604], [10.547, 5.343, 19.946], [5.27, 1.295, 21.594], [2.017, 8.427, 18.616], [10.524, 5.133, 22.074], [5.274, 2.548, 23.178], [1.775, 7.797, 23.176], [10.815, 6.309, 15.812], [8.772, 7.798, 23.175], [1.739, 3.083, 17.784], [10.518, 4.142, 18.225], [10.653, 1.775, 15.143], [8.773, 1.297, 21.593], [1.774, 2.547, 23.176], [1.815, 1.938, 16.195], [3.524, 8.945, 23.607], [5.024, 8.378, 18.591], [1.775, 4.019, 21.788], [1.77, 1.296, 21.592], [3.524, 3.696, 23.605], [10.522, 6.502, 23.546], [8.771, 6.547, 21.591], [6.481, 9.172, 16.328], [5.812, 0.484, 15.69], [7.022, 6.504, 23.546], [10.524, 3.693, 23.599], [10.382, 7.891, 19.674], [3.526, 10.383, 22.079], [1.82, 1.659, 19.467], [7.023, 1.255, 23.548], [7.023, 5.134, 22.075], [8.95, 2.806, 17.856], [8.576, 8.131, 17.736], [8.742, 6.783, 19.474], [5.205, 1.58, 19.551], [8.773, 9.27, 21.788], [7.024, 10.384, 22.078], [10.524, 8.942, 23.599], [7.024, 3.695, 23.602], [8.834, 1.446, 19.448], [5.271, 6.545, 21.589], [3.511, 0.107, 19.719], [7.006, 0.176, 19.956], [6.869, 2.693, 19.338], [7.088, 7.881, 19.756], [5.273, 4.018, 21.788], [5.273, 7.796, 23.176], [1.517, 0.528, 17.678], [10.812, 8.325, 16.288], [8.774, 2.548, 23.176], [6.961, 9.345, 18.35], [7.15, 4.255, 18.08], [5.274, 9.268, 21.789], [3.483, 5.891, 19.858], [5.362, 6.577, 19.433], [1.636, 6.694, 19.47], [10.525, 10.383, 22.076], [1.777, 9.27, 21.789], [3.524, 5.133, 22.075], [8.773, 4.02, 21.787], [6.985, 3.477, 16.208], [7.652, 0.821, 15.268], [7.072, 5.349, 19.962], [10.539, 0.17, 19.917], [8.81, 5.402, 17.972], [10.524, 1.251, 23.548], [1.772, 6.544, 21.591], [10.391, 4.234, 16.029], [5.089, 4.682, 13.16], [5.524, 2.177, 14.26], [2.39, 3.196, 14.416], [3.491, 1.065, 15.572], [5.537, 0.659, 17.734], [8.619, 3.33, 14.038], [5.637, 5.481, 17.82], [3.75, 1.786, 13.701], [4.968, 10.02, 14.066], [2.774, 4.735, 13.195], [3.485, 9.561, 17.755], [10.571, 2.691, 19.718], [8.687, 8.616, 15.595], [1.308, 5.624, 14.196], [9.179, 5.503, 11.803], [8.758, 2.248, 15.898], [10.543, 9.328, 18.277], [10.591, 3.607, 14.144], [6.705, 3.734, 14.327], [1.142, 5.876, 17.666]]}, "run_times": ["melt and quench of 2 cells with the learned potential PET-MAD, 64 runs (164 atoms): 3,296 to 5,388 s each on 4 vCPUs (AMD EPYC).", "r²SCAN relaxation, 126 runs (164 atoms): 92 to 1,962 s each on 16 vCPUs (AMD EPYC, Intel Xeon).", "HSE06 single point, 4 runs (164 atoms): 405 to 858 s each on 16 vCPUs (AMD EPYC, Intel Xeon)."]}